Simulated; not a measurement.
{"property": "capture of carriers at a defect's level", "host": "4H-SiC", "formula": "SiC", "space_group": "P6_3mc", "defect": "an interstitial C next to an interstitial O", "symbol": "C_i–O_i", "level": "(+2/+1)", "series": ["Capture at the levels of C_i–O_i in 4H-SiC", "Capture at the (+2/+1) level of C_i in 4H-SiC, alone and with a neighbouring defect", "Capture at the (+2/+1) level of O_i in 4H-SiC, alone and with a neighbouring defect"], "method": "Every value is calculated by DFT, and not measured, in our plane-wave PAW DFT code. Each is under its method's name: the screened hybrid HSE06; DD-r²SCAN, which is r²SCAN with a share of 1/ε∞ = 0.151 of unscreened exact exchange; the middle-range hybrid HISS; or plain r²SCAN, whose gap is too narrow. The cell has 160 sites, on r²SCAN's lattice, with a shifted 2×2×2 k-mesh and smooth cutoffs centred on 510 eV (HSE06 and HISS) and 540 eV (DD-r²SCAN and r²SCAN). Each charge's start came from a search of many sites, shapes and spins in r²SCAN and HSE06, on an earlier build. HSE06 relaxed those starts. To find two states that a downhill path joins, one charge's structure is then given the other charge and relaxed. Each method relaxed both states at those spins, and followed each along the line through the minima, with closed shells kept unpolarised. Lower electronic states were searched for at both minima's structures, and not at the other points. The points take a looser SCF tolerance than the default, which moved a test's energy by under 0.2 meV. Where the carrier leaves its orbital on the defect, the difference of the two curves is extended as a straight line. Levels have Kumagai and Oba's correction (Phys. Rev. B 89, 195205), and count from that method's own band edges. The ions beyond the cell are added, as a second vibration that a point charge displaces, to the relaxation energies, Huang–Rhys factors, light, barriers and cross-sections. Cross-sections follow Alkauskas, Yan and Van de Walle (Phys. Rev. B 90, 075202), on each method's anharmonic curves. All take HSE06's electron–phonon coupling with the bands within 26 meV of the edge, uncorrected for the cell's charge, and a point charge's Sommerfeld factor at HSE06's harmonic mean mass. That analysis is by our own code. There is no spin–orbit coupling, dispersion term, vibrational entropy or narrowing of the gap by vibrations.", "lab_check": {"result": "This kind missed most of the marks that were set before it was compared with measurements. Only its levels passed. The figures are HSE06's, mostly for Si, Ge and GaN, and no gate oxide or silicon nitride was checked.", "levels": "Passed in HSE06 and DD-r²SCAN, and missed in the other two. 55 of 57 were found, and missed by 0.13 eV on average (10% of the gap), and by up to 0.67. DD-r²SCAN's missed by 0.13, HISS's by 0.18 and r²SCAN's by 0.28. Differences within a host missed by 0.14 eV, which is 90% of their mean size, though those over 0.2 eV had the right sign in 93% of pairs. The only three in oxides (Ga₂O₃ and ZnO) were all about 0.4 eV too shallow (34 to 71% of their depth). HSE06's gaps of GaN and AlN are 8% too narrow, and the other hybrids' 5 to 16% too wide. Oxides' gaps may be further off.", "relaxation_energies": "Missed. 20 were too large by 0.17 eV on average (53% of the measured mean), as an offset and not a factor, and the other hybrids' were larger still. In GaN about 0.07 eV of that comes from how the measured ones are defined. Changes within a host were good to 28%, and those over 0.1 eV had the right sign in 96% of pairs. Ten phonon energies were 37% too low, largely as they leave out the ions beyond the cell.", "light": "Missed. All 16 energies were too low, by 0.45 eV on average (17%; DD-r²SCAN's missed by 12% and HISS's by 11%) and by up to 1.3 in ZnO, though changes over 0.2 eV within a host all had the right sign. Ten widths in GaN were within 11% on average, but their order was unreliable.", "cross_sections": "Missed badly. 30 of 44 got a value. The 16 that release under three times their relaxation energy were off by a median factor of 10, and by up to 10⁵. The other 14 were off by a median factor of about 6,000, and by up to 10¹⁰ or more, nearly all too low, as were all 7 at attractive centres.", "barriers": "Missed. The cross-sections' own had a value for only 11, which missed by 0.02 eV on average, or as much as their size. Of the 16 classical barriers on the curves, 8 were under 0.1 eV, and the rest were 0.12 to 2.3 eV. So a high barrier or a small cross-section here doesn't show that the real capture is slow."}, "known_error": "A random sample, of 69 levels of 25 defects, was repeated in HSE06 in a cell about twice as large, at one k-point. In gaps over 2 eV the levels moved by 0.3% of the gap on average, the relaxation energies by 1.5% of their mean and the barriers by 5% of theirs. In narrower gaps those were 1.3%, 7% and 27%, the last mostly in a few cases. Cross-sections typically moved under twofold, but at worst by over 10⁵ (in Ge). By the later, fuller set of those repeats, about one in nine distances between the minima, and one in seven Huang–Rhys factors, moved by 10% or more. Searching 26 crossings in all coordinates changed their barriers by about 20% of their mean, and lowered 5 by over 0.1 eV. In a small cell, VASP's HSE06 repeated 172 sums of the two relaxation energies to 0.3% of their mean in the wider gaps, and to 0.5% in the narrower. In one more it ended in another electronic state, and was 55% higher. A barrier that rests on an extended curve is rough. Searching 61 defects again, with three times the random moves, found a lower state at 7 of their 183 stable charges (4%).", "definitions": "Q is the mass-weighted distance along the straight line from the higher charge's minimum (x = 0) to the lower's (x = 1). A charge's relaxation energy is its energy at the other's structure above its own minimum. Its phonon energy is from the cell's curvature along Q about that minimum, and its Huang–Rhys factor counts the phonons in its relaxation. A barrier on the curves is the least classical energy at which the two states meet, with the carrier at its band's edge. Tunnelling or a crossing off the line can make a real activation energy far lower, and a repulsive centre's field adds to it. Marcus's is (released − λ)²/4λ, for the mean relaxation energy λ, where the two are within twofold. A capture is inverted if it releases more than the final charge's relaxation energy. Light's energies are vertical ones, between the level and that band's edge. They're given where they lie in the gap and both charges keep the carrier on the defect, and don't show that it glows. A width is at half height, for a Gaussian. It takes one vibration along the line for all those in the cell, and so is narrower than they would give wherever soft and stiff ones both take part. A cross-section is for direct capture by many phonons alone, into one final structure, and is the coefficient over √(3kT/m), with the density-of-states mass. It leaves out capture through excited or hydrogen-like states, other vibrations, Auger capture and light, so a real one can be far larger. The carrier is taken to be in its band, though many oxides trap holes by themselves. A host's atom between the sites, with an empty site beside it, has sometimes just swung aside by about 1 Å, with its bonds whole. A small v is a vacancy.", "band_gap_eV": {"HSE06": 3.14, "DD-r²SCAN": 3.5, "HISS": 3.68, "r²SCAN": 2.61}, "level_above_valence_band_eV": {"HSE06": 1.14, "DD-r²SCAN": 1.21, "HISS": 1.31, "r²SCAN": 0.78}, "distance_between_the_minima_u½Å": {"HSE06": 0.73, "DD-r²SCAN": 0.73, "HISS": 0.74, "r²SCAN": 0.71}, "longest_move_of_an_atom_Å": {"HSE06": 0.08, "DD-r²SCAN": 0.08, "HISS": 0.08, "r²SCAN": 0.08}, "part_of_each_relaxation_energy_from_ions_beyond_the_cell_eV": 0.09, "states": [{"charge": 2, "net_spin_μB": 0, "structure_in_HSE06": "One C lies between the sites, with 2 C at 1.38 to 1.43 Å and 1 Si at 1.76 Å. One O lies 0.84 Å from a 4-fold site of C, with 1 C at 1.45 Å and 2 Si at 1.68 to 1.73 Å. Those two atoms are 2.17 Å apart. Of the host's other atoms, these have drawn apart: Si–C from 1.89 to 2.81 Å and Si–C from 1.90 to 2.93 Å.", "relaxation_energy_eV": {"HSE06": 0.43, "DD-r²SCAN": 0.45, "HISS": 0.49, "r²SCAN": 0.4}, "phonon_energy_meV": {"HSE06": 74, "DD-r²SCAN": 75, "HISS": 78, "r²SCAN": 72}, "Huang_Rhys_factor": {"HSE06": 5.4, "DD-r²SCAN": 5.5, "HISS": 5.8, "r²SCAN": 5.1}}, {"charge": 1, "net_spin_μB": 1, "structure_in_HSE06": "One C lies between the sites, with 2 C at 1.43 to 1.48 Å and 1 Si at 1.72 Å. One O lies 0.85 Å from a 4-fold site of C, with 1 C at 1.45 Å and 2 Si at 1.66 to 1.74 Å. Those two atoms are 2.18 Å apart. Of the host's other atoms, these have drawn apart: Si–C from 1.89 to 2.79 Å and Si–C from 1.90 to 2.90 Å.", "relaxation_energy_eV": {"HSE06": 0.43, "DD-r²SCAN": 0.44, "HISS": 0.48, "r²SCAN": 0.4}, "phonon_energy_meV": {"HSE06": 73, "DD-r²SCAN": 74, "HISS": 78, "r²SCAN": 72}, "Huang_Rhys_factor": {"HSE06": 5.4, "DD-r²SCAN": 5.5, "HISS": 5.8, "r²SCAN": 5.0}}], "electron_capture": {"reaction": "C_i–O_i(+2) + e⁻ → C_i–O_i(+1)", "centre": "attractive", "energy_released_eV": {"HSE06": 2.0, "DD-r²SCAN": 2.29, "HISS": 2.37, "r²SCAN": 1.83}, "barrier_rests_on_an_extended_curve_in": "DD-r²SCAN, HISS and r²SCAN", "Marcus's_barrier_eV": {"HSE06": 1.43, "DD-r²SCAN": 1.92, "HISS": 1.83, "r²SCAN": 1.28}, "emitted_light_eV": {"HSE06": 1.57, "DD-r²SCAN": 1.85, "HISS": 1.89, "r²SCAN": 1.43}, "its_width_at_0_K_eV": {"HSE06": 0.44, "DD-r²SCAN": 0.45, "HISS": 0.47, "r²SCAN": 0.42}, "absorbed_light_that_frees_the_carrier_eV": {"HSE06": 2.43, "DD-r²SCAN": 2.74, "HISS": 2.86, "r²SCAN": 2.23}, "doubts_on_the_cross_section": "In HSE06 the capture releases over three times its relaxation energy, where one vibration gives far too little, and other routes usually take over. An attractive centre often captures much faster through its hydrogen-like states.", "direct_multiphonon_cross_section_at_300_K_cm²": {"HSE06": 2e-22, "DD-r²SCAN": 1.9e-24, "HISS": 3.7e-24, "r²SCAN": 1.2e-21}, "its_range_among_the_hybrids_in_decades": 2.0, "in_HSE06": {"coupling_eV_per_u½Å": 0.014, "coupling_taken_at": "C_i–O_i(+1)", "Sommerfeld_factor_at_300_K": 19.0, "coefficient_at_300_K_cm³_per_s": 3.9e-15, "cross_section_cm²": {"150 K": 2.3e-22, "450 K": 3.6e-22}, "its_activation_energy_near_300_K_eV": 0.02}}, "hole_capture": {"reaction": "C_i–O_i(+1) + h⁺ → C_i–O_i(+2)", "centre": "repulsive", "energy_released_eV": {"HSE06": 1.14, "DD-r²SCAN": 1.21, "HISS": 1.31, "r²SCAN": 0.78}, "barrier_on_the_curves_eV": {"r²SCAN": 0.09}, "Marcus's_barrier_eV": {"HSE06": 0.29, "DD-r²SCAN": 0.33, "HISS": 0.35, "r²SCAN": 0.09}, "emitted_light_eV": {"HSE06": 0.71, "DD-r²SCAN": 0.76, "HISS": 0.82, "r²SCAN": 0.38}, "its_width_at_0_K_eV": {"HSE06": 0.45, "DD-r²SCAN": 0.45, "HISS": 0.48}, "absorbed_light_that_frees_the_carrier_eV": {"HSE06": 1.57, "DD-r²SCAN": 1.65, "HISS": 1.79, "r²SCAN": 1.18}, "direct_multiphonon_cross_section_at_300_K_cm²": {"HSE06": 2.9e-20, "DD-r²SCAN": 1.8e-20, "HISS": 1.5e-20, "r²SCAN": 4.4e-19}, "its_range_among_the_hybrids_in_decades": 0.3, "in_HSE06": {"coupling_eV_per_u½Å": 0.017, "coupling_taken_at": "C_i–O_i(+2)", "Sommerfeld_factor_at_300_K": 0.0028, "coefficient_at_300_K_cm³_per_s": 2.7e-13, "cross_section_cm²": {"150 K": 4.1e-21, "450 K": 9.6e-20}, "its_activation_energy_near_300_K_eV": 0.07}}, "agreement_between_methods": {"the_level_lies": {"in the gap's lower half": "HSE06, DD-r²SCAN, HISS and r²SCAN"}, "the_lower_barrier_on_the_curves_is": {"the hole's": "HSE06, DD-r²SCAN, HISS and r²SCAN"}, "the_electron's_capture_is": {"inverted": "HSE06, DD-r²SCAN, HISS and r²SCAN"}, "the_hole's_capture_is": {"inverted": "HSE06, DD-r²SCAN, HISS and r²SCAN"}, "range_of_λ_among_the_hybrids_as_percent_of_its_mean": 12}, "atoms_in_HSE06": {"orbital_that_takes_the_carrier": "By Löwdin's projections at x = 0.5 and one k-point, which can make like atoms differ, it has 45% on C1 (mostly p) and 8% on C2 (mostly p), and 4% on the half of the atoms that is furthest from the defect.", "bonds_and_near_distances_that_change_most_Å_from_+2_to_+1": ["Si3–C2 1.907 → 1.855", "C3–C1 1.428 → 1.480", "Si4–C2 1.905 → 1.854", "C2–C1 1.384 → 1.433", "C3–Si5 1.908 → 1.859", "Si6–C3 1.909 → 1.860"], "columns": "atom | place at x = 0, in Å from the defect's middle | move to x = 1, in Å | moments at x = 0 and 1, in μB | Bader charges likewise", "nearest_atoms": ["O1 | 0.00 0.31 -1.04 | 0.00 0.00 -0.01 | 0.00 0.01 | -1.54 -1.54", "C1 | 0.00 -0.31 1.04 | 0.00 0.04 0.01 | 0.00 0.38 | -0.73 -0.92", "C2 | -0.01 -0.77 2.35 | 0.00 0.00 0.05 | 0.00 0.08 | -1.77 -2.01", "C3 | 0.00 0.90 0.28 | 0.00 0.07 -0.03 | 0.00 0.06 | -0.71 -0.86", "Si1 | 0.00 0.79 -2.65 | 0.00 -0.01 0.01 | 0.00 0.00 | 2.97 2.97", "Si2 | 0.00 -1.31 -0.41 | 0.00 0.03 0.07 | 0.00 0.05 | 2.99 3.00", "C4 | 0.00 -1.03 -3.05 | 0.00 0.00 -0.01 | 0.00 0.00 | -2.83 -2.84", "Si3 | 1.62 0.06 2.89 | -0.03 -0.03 -0.01 | 0.00 0.04 | 2.86 2.88", "Si4 | -1.63 0.07 2.89 | 0.03 -0.03 -0.01 | 0.00 0.04 | 2.86 2.88", "Si5 | -1.65 1.84 0.40 | 0.02 0.00 -0.01 | 0.00 0.04 | 2.87 2.87", "Si6 | 1.65 1.85 0.40 | -0.02 0.00 -0.01 | 0.00 0.04 | 2.87 2.87"]}, "curves_in_HSE06": {"columns": "x | Q in u½Å | the cell's energy in eV above its own minimum, of C_i–O_i(+2) | of C_i–O_i(+1). Brackets mark a point that the curve leaves out, as one charge's electrons are changing their state there or before it, and a dash one that wasn't obtained.", "points": ["-2.69 | -1.97 | 2.604 | (4.142)", "-1.99 | -1.45 | 1.403 | 2.917", "-1.31 | -0.96 | 0.603 | 1.767", "-0.64 | -0.46 | 0.141 | 0.899", "0.00 | 0.00 | 0.000 | 0.340", "0.25 | 0.18 | 0.022 | 0.192", "0.50 | 0.37 | 0.087 | 0.085", "0.75 | 0.55 | 0.194 | 0.021", "1.00 | 0.73 | 0.345 | 0.000", "1.64 | 1.20 | 0.919 | 0.142", "2.31 | 1.69 | 1.812 | 0.602", "3.00 | 2.19 | 3.007 | 1.402", "3.72 | 2.72 | 4.540 | 2.601"]}, "host_crystal": {"primitive_cell_Å": ["3.0779 0.0000 0.0000", "-1.5390 2.6655 0.0000", "0.0000 0.0000 10.0772"], "supercell_matrix": [[0, 4, 0], [2, -1, -1], [-5, -2, 0]], "nearest_image_Å": 12.3, "means_over_directions_in_r²SCAN": {"optical_permittivity": 6.64, "static_permittivity": 10.0, "mean_longitudinal_optical_phonon_meV": 121}, "masses_of_one_band_and_valley_in_HSE06": {"electron": {"density_of_states": 0.35, "harmonic_mean": 0.34}, "hole": {"density_of_states": 1.6, "harmonic_mean": 0.68}}}, "run_times": ["HSE06 relaxation and search for lower electronic states in our DFT code, 3 runs (162 atoms): 24 to 44 s each on one H100.", "HSE06 in our DFT code: both charges' relaxations, the points of both curves, and the searches for lower electronic states (162 atoms): 248 s on one H100.", "HSE06 relaxation of the perfect supercell, and band edges in the primitive cell, in our DFT code (160 atoms): 17 s on one H200.", "HSE06 electron–phonon couplings with the band edges in our DFT code (162 atoms): 154 s on one H100.", "DD-r²SCAN in our DFT code: both charges' relaxations, the points of both curves, and the searches for lower electronic states (162 atoms): 280 s on one H100.", "DD-r²SCAN relaxation of the perfect supercell, and band edges in the primitive cell, in our DFT code (160 atoms): 22 s on one H200.", "HISS in our DFT code: both charges' relaxations, the points of both curves, and the searches for lower electronic states (162 atoms): 250 s on one H100.", "HISS relaxation of the perfect supercell, and band edges in the primitive cell, in our DFT code (160 atoms): 24 s on one H200.", "r²SCAN in our DFT code: both charges' relaxations, the points of both curves, and the searches for lower electronic states (162 atoms): 1,487 s on 32 vCPUs (AMD EPYC 9755).", "r²SCAN relaxation of the perfect supercell, and band edges in the primitive cell, in our DFT code (160 atoms): 27 s on 32 vCPUs (AMD EPYC)."]}